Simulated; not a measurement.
{"formula": "Ca2SiO4", "space_group": "Pnma", "property": "dielectric response", "method": {"name": "r²SCAN perturbation theory, at 0 K", "program": "dft", "known_error": "In our tests against measurements, in r²SCAN, electronic permittivities of main-group and closed-shell compounds were typically 4% too high (65 crystals), and static ones under 20 were 4% off (85, mostly measured at room temperature)."}, "notes": ["The indices and the reflectance, at normal incidence, hold well below the gap and above the vibrations, and the polarisability is by Clausius and Mossotti's relation. A single permittivity is a mean over directions, and the single index and the reflectance follow from the mean electronic permittivity. The principal indices are listed lowest first, and the birefringence is their spread.", "Tensors have x along a and y in the plane of a and b, and a Born tensor is that of the atom at its site's listed position, with a row for each direction of the field. An element's sites are numbered in the structure's order.", "The listed frequencies are harmonic, at Γ and transverse, with each degenerate set given once. Stability away from Γ wasn't calculated.", "The remaining notes are on the crystal's structure and ground state.", "The gap in r²SCAN is typically 20 to 30% too narrow, by our tests."], "structure": {"cell": {"a": 11.208, "b": 6.747, "c": 5.075}, "sites": [["Ca", "4a", 0, 0, 0], ["Ca", "4c", 0.2193, 0.25, 0.4904], ["Si", "4c", 0.4036, 0.25, 0.9272], ["O", "4c", 0.0391, 0.25, 0.7027], ["O", "4c", 0.4073, 0.25, 0.2475], ["O", "8d", 0.1623, 0.5555, 0.297]], "relaxed_in": "r²SCAN", "starting_structure": "a measured one from the Crystallography Open Database"}, "values": {"static_permittivity": 7.62, "electronic_permittivity": 2.82, "ionic_permittivity": 4.8, "refractive_index": 1.68, "principal_refractive_indices": [1.668, 1.685, 1.686], "birefringence": 0.018, "reflectance_below_the_gap": 0.064, "electronic_polarisability_Å3_per_formula_unit": 8.65, "static_permittivity_tensor": [[8.12, 0, 0], [0, 7.54, 0], [0, 0, 7.2]], "electronic_permittivity_tensor": [[2.78, 0, 0], [0, 2.84, 0], [0, 0, 2.84]], "born_charges_e": [{"site": "Ca1", "mean": 2.32, "tensor": [[2.03, -0.35, 0.12], [-0.35, 2.39, -0.29], [0.05, -0.14, 2.54]]}, {"site": "Ca2", "mean": 2.37, "tensor": [[2.62, 0, 0.04], [0, 2.39, 0], [-0.03, 0, 2.09]]}, {"site": "Si", "mean": 2.86, "tensor": [[2.61, 0, 0.06], [0, 2.82, 0], [-0.01, 0, 3.15]]}, {"site": "O1", "mean": -1.93, "tensor": [[-2.28, 0, -0.09], [0, -1.7, 0], [-0.04, 0, -1.81]]}, {"site": "O2", "mean": -1.89, "tensor": [[-1.53, 0, -0.04], [0, -1.57, 0], [-0.08, 0, -2.58]]}, {"site": "O3", "mean": -1.86, "tensor": [[-1.73, 0.28, 0.11], [0.24, -2.17, -0.07], [0.05, -0.04, -1.69]]}], "infrared_active_frequencies_cm-1": [115, 139, 148, 185, 200, 201, 206, 208, 213, 257, 258, 265, 289, 302, 304, 318, 320, 323, 366, 386, 415, 431, 450, 484, 507, 508, 545, 551, 813, 814, 845, 852, 914, 930, 932], "permittivity_that_each_adds": [0.14, 0.0, 0.04, 0.02, 0.0, 0.02, 0.44, 0.07, 0.72, 0.17, 0.01, 0.08, 0.64, 0.0, 0.3, 0.34, 0.59, 0.25, 0.01, 0.07, 0.0, 0.02, 0.01, 0.17, 0.01, 0.09, 0.09, 0.0, 0.0, 0.01, 0.14, 0.17, 0.08, 0.0, 0.08], "other_optical_frequencies_cm-1": [77, 119, 131, 149, 175, 180, 182, 190, 204, 223, 239, 242, 250, 258, 266, 266, 270, 274, 295, 302, 302, 306, 310, 312, 325, 391, 397, 403, 410, 414, 484, 519, 549, 550, 552, 561, 574, 812, 821, 840, 846, 860, 874, 886, 927, 935], "highest_polar_longitudinal_frequency_cm-1": 1014}, "measured": ["Measured: refractive index 1.64 (γ, at 589 nm, least principal value).", "Measured: size of the birefringence 0.012 (γ)."], "ground_state": {"method": "r²SCAN", "program": "dft", "energy_above_hull_meV_per_atom": 0, "magnetic_order": "none"}, "notes_on_the_results": {"notes": ["Of the 4.80 that the ions add to the mean permittivity, 0.72 comes from the vibration at 213 cm⁻¹ (kinetic energy 69% Ca, 20% O and 11% Si), 0.64 from that at 289 cm⁻¹ (49% O and 47% Ca) and 0.59 from that at 320 cm⁻¹ (56% Ca and 37% O). The lowest vibration that adds 0.1 or more is at 115 cm⁻¹ (43% Ca, 38% O and 19% Si), and adds 0.14. The polar vibrations' mean frequency, weighted by what each adds and taken over inverse squares, is 261 cm⁻¹.", "The lowest optical vibration's kinetic energy is 71% Ca and 23% O, and the highest one's 55% O and 45% Si.", "The structure's symmetry forbids piezoelectricity."]}, "run_times": {"this_property": ["r²SCAN DFPT Γ-point phonons, permittivity and Born charges with their ground state (28 atoms, 24 k-points): 11 min on 16 vCPUs (AMD EPYC)."]}}